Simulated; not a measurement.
{"formula": "Ba2CuMgV2F14", "space_group": "C2/c", "property": "electric field gradients and quadrupole couplings", "method": {"name": "r²SCAN+U (U = 1 eV on V)", "program": "dft", "known_error": "In our tests on 74 crystals, none a known magnet or with a U, 83 quadrupole couplings lay typically 10% from the measured ones, but small ones can be far off, and in four salts with nearly degenerate d orbitals Fe's Mössbauer splittings were mostly 1.6 to 3 times too large."}, "notes": ["The gradients are for atoms at rest. Vzz is the tensor's principal value of largest size. A coupling is the size of eQVzz/h, for the isotope's tabulated quadrupole moment Q (Stone, IAEA, INDC(NDS)-0833, 2021). A site's number counts its element's sites in the structure's order.", "The gradients are those of the magnetic state, whose order, uneven filling of the orbitals or slight distortion can give a site a gradient or an asymmetry that the structure's symmetry forbids. Where it makes a site's atoms differ, the largest is given. An NQR line leaves out the hyperfine field of that order, which would split it.", "The remaining notes are on the crystal's structure and ground state.", "r²SCAN+U can choose the wrong magnetic order, or give one to a crystal that really has none."], "caution": "Some of these results are doubtful; see the notes after them.", "values": {"sites": {"Ba": {"Vzz_1e21_V_per_m2": -4.66, "asymmetry": 0.38, "isotope": "137Ba", "quadrupole_coupling_size_MHz": 26.6, "highest_NQR_line_MHz": 13.6}, "Cu": {"Vzz_1e21_V_per_m2": -18.5, "asymmetry": 0.09, "Vzz_axis": "at 88° to its shortest bond (to F)", "isotope": "63Cu", "quadrupole_coupling_size_MHz": 98.4, "highest_NQR_line_MHz": 49.3}, "Mg": {"Vzz_1e21_V_per_m2": 1.31, "asymmetry": 0.44, "isotope": "25Mg", "quadrupole_coupling_size_MHz": 6.32, "highest_NQR_line_MHz": 1.83}, "V": {"Vzz_1e21_V_per_m2": -8.96, "asymmetry": 0.36, "isotope": "51V", "quadrupole_coupling_size_MHz": 11.3, "highest_NQR_line_MHz": 2.38}, "F1": {"Vzz_1e21_V_per_m2": 5.29, "asymmetry": 0.72}, "F2": {"Vzz_1e21_V_per_m2": 9.0, "asymmetry": 0.49}, "F3": {"Vzz_1e21_V_per_m2": 9.49, "asymmetry": 0.61}, "F4": {"Vzz_1e21_V_per_m2": 6.3, "asymmetry": 0.4}, "F5": {"Vzz_1e21_V_per_m2": 4.72, "asymmetry": 0.79}, "F6": {"Vzz_1e21_V_per_m2": 5.08, "asymmetry": 0.15}, "F7": {"Vzz_1e21_V_per_m2": 5.02, "asymmetry": 0.88}}}, "structure": {"cell": {"a": 13.941, "b": 5.202, "c": 14.52, "beta": 92.05}, "sites": [["Ba", "8f", 0.1844, 0.4289, 0.1223], ["Cu", "4a", 0, 0, 0], ["Mg", "4e", 0, 0.9441, 0.25], ["V", "8f", 0.1186, 0.486, 0.3733], ["F", "8f", 0.0044, 0.3835, 0.6633], ["F", "8f", 0.0491, 0.0663, 0.123], ["F", "8f", 0.0767, 0.3042, 0.4862], ["F", "8f", 0.1077, 0.198, 0.2897], ["F", "8f", 0.1391, 0.22, 0.9529], ["F", "8f", 0.1684, 0.2972, 0.7738], ["F", "8f", 0.2533, 0.1013, 0.5919]], "relaxed_in": "r²SCAN+U (U = 1 eV on V)", "starting_structure": "a calculated one from the Materials Project"}, "ground_state": {"method": "r²SCAN+U", "program": "dft", "energy_above_hull_meV_per_atom": 26, "magnetic_order": "ferrimagnetic", "kind_of_order_is_decided_in_this_method": false}, "notes_on_the_results": {"notes": ["Among the atoms of Cu, Vzz lies along 2 different directions.", "By Löwdin's projections, Cu's d orbitals hold 9.21 electrons, and dxy + dx²−y² − (dxz + dyz)/2 − dz² is −0.70, with z along the axis of Vzz. These counts move charge from anions to cations, so they compare only between sites with like neighbours, and to about 0.03 electron. A positive imbalance makes Vzz more positive, but uneven p orbitals, which aren't counted, often outweigh it.", "Where the asymmetry is near 1, Vzz's sign and axis say little.", "The remaining notes are on the crystal's structure and ground state.", "The magnetic order is undecided, since the lowest states are too close to rank with confidence.", "The electrons with a U may settle in several states, and this is the lowest that a search found in this cell.", "The crystal has moments on Cu, which has no U, and in our tests on such compounds the gap in r²SCAN+U was typically a third of HSE06's."]}, "run_times": {"this_property": ["r²SCAN+U single point with electric field gradients (40 atoms, 80 k-points, spin-polarised): 1.9 min on 16 vCPUs (AMD EPYC).", "r²SCAN+U single point (40 atoms, 80 k-points, spin-polarised): 2.3 min on 16 vCPUs (AMD EPYC).", "Together these used 66 vCPU-minutes."]}}